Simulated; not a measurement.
{"material": "amorphous SiO₂/largely crystalline HfO₂ with an oxide layer of 75% Sr and 25% Nd", "family": "dipole layers between amorphous silica and largely crystalline hafnia", "design": {"dopant": "Nd", "codopant": "Sr", "share": 75}, "added_cations_1e14_per_cm2": {"Nd": 1.81, "Sr": 5.44}, "method": "Learned potentials made this structure. NEP89 quenched the two films, and PET-MAD relaxed them, and then, with every mass set to 25 u, melted the middle of the stack at 5000 K, held it at 3200 K for 4.5 ps, cooled it to 1400 K in 9 ps and then to 100 K, and relaxed it. r²SCAN in our DFT code at 500 eV (PAW, Γ point, dipole correction) then relaxed it for up to 12 steps, towards 0.12 eV/Å. Atoms tagged 0 stayed where the potentials put them, and those tagged 2 moved as one body. The undoped stacks' and crystalline oxides' values were calculated beforehand in our DFT code, with the same PAW files. A threshold shift is the vacuum step of a blank, which is the same stack with a layer of HfO₂, less this stack's. The learned potential is poor for open 4f shells, so it melted La in place of Nd, and only the DFT relaxation tells the two apart. There Nd is trivalent, with its 4f electrons held in the core, so their levels are left out of the gap.", "check_against_measurements": "This method missed its check: for six elements, differences between mean shifts were 0.32 V off, where 0.25 was allowed and predicting no change gives 0.44. That supports a large change's direction, and not its size. The other quantities are unchecked. No measured shift was compared for Nd. Measured with Sr alone, in other stacks: the most negative of five caps of unknown dose (Kirsch et al., Applied Physics Letters, 2008), whose shifts were 0.25 to 0.6 V in size (Sivasubramani et al., VLSI Symposium 2007).", "limits": "There is no silicon channel, gate metal or fixed charge, and the layer was put at the interface by hand. The potentials have no explicit long-range electrostatics. PET-MAD's energies favour large dipoles more than r²SCAN's do, so it probably exaggerates differences between layers. The slab's free faces can set its gap. The melt's height is fixed by an assumed volume for each oxide, which the added thickness mostly repeats.", "note": "This is one small glass. Its step scatters from glass to glass by 0.6 to 1.2 V, depending on the layer, so only the mean of many is a prediction. A state's shares are as our DFT code divides it among the atoms, and another division would give other shares.", "caution": "Some of these results are doubtful; see the notes after them.", "zero_of_the_shifts": "The blank only adds HfO₂ to HfO₂, which should shift nothing, yet its vacuum step lies 0.26 ± 0.05 V from that of the stack with no layer, for an unknown cause. So the zero of these shifts is unsure by about that much, and those from the blank were mostly more negative than the measured ones.", "threshold_shift_of_all_cells_V": {"mean": -0.955, "standard_error": 0.083, "cells": 128, "mean_from_the_stack_with_no_layer": -0.69}, "r2SCAN": {"vacuum_step_hafnia_less_silica_eV": 0.062, "slab_gap_eV": 3.664, "highest_filled_state_shares": {"O": 0.95, "Si": 0.0, "Hf": 0.05, "Sr": 0.0, "Nd": 0.0}, "lowest_empty_state_shares": {"O": 0.5, "Si": 0.07, "Hf": 0.02, "Sr": 0.1, "Nd": 0.3}, "threshold_shift_V": -1.99, "largest_force_left_eV_per_angstrom": 0.114, "dopants": {"Nd": {"effective_coordination_number": 4.99, "oxygen_bond_angstrom": 2.402, "share_of_its_oxygens_on_Si": 0.8, "share_of_its_oxygens_on_Hf": 0.3}, "Sr": {"effective_coordination_number": 5.64, "oxygen_bond_angstrom": 2.552, "share_of_its_oxygens_on_Si": 0.35, "share_of_its_oxygens_on_Hf": 0.73}}, "Si_O_Si_bridges": 43, "oxygens_on_one_Si": 10, "O_O_bonds": 0}, "structure_from_the_learned_potentials": {"cell_angstrom": [10.5, 10.5, 29.0], "elements": "O O O O Si O O Si Si Si O O Si O O O O Si Si O O O O O Si Si O Si O O O O O Si Si Si O Si Si Si Si O O O O O O Si O O O O O O O O O O Si Si Si O O Si O O Si O O O Si O O O O O Hf O O Hf O O O O Hf O O O O O O O Hf O Hf O Hf O O Hf O O Hf Hf Hf Hf O Hf Hf O O Hf O O Hf O O O O O O Hf Hf O Hf O O O O O Hf Hf Hf O O Hf O Hf O O Hf O O O O Sr O O O O Sr O Sr Sr O O Sr O Nd Nd Sr", "tags": "10110100000110001001000101100101011111111000110110010101111011101001000121111222212212211111221112221112111221121212212121112112121222221221122211111111111111111", "positions_angstrom": [[1.3, 4.094, 12.135], [8.428, 9.501, 7.318], [1.198, 2.841, 9.526], [0.187, 8.381, 14.381], [6.46, 1.243, 5.841], [7.425, 6.903, 11.889], [7.334, 5.438, 5.558], [0.918, 10.482, 6.355], [5.293, 10.36, 8.086], [8.407, 6.592, 6.016], [3.147, 2.494, 5.924], [1.912, 10.343, 15.077], [6.635, 7.827, 10.903], [2.041, 4.934, 5.894], [6.105, 4.55, 7.808], [6.341, 0.931, 7.434], [5.146, 10.429, 9.656], [0.314, 2.493, 8.168], [7.405, 8.448, 8.013], [1.364, 9.683, 12.524], [0.814, 1.424, 7.078], [8.409, 8.034, 5.186], [5.873, 8.886, 7.624], [4.461, 5.011, 10.141], [0.693, 5.272, 6.762], [5.21, 10.287, 11.228], [5.461, 1.271, 11.861], [3.574, 0.929, 5.969], [9.287, 2.164, 8.561], [5.427, 2.769, 9.609], [3.861, 0.274, 7.445], [3.825, 9.767, 11.864], [2.281, 0.068, 5.457], [0.623, 9.546, 9.228], [10.19, 6.899, 14.998], [0.497, 3.729, 10.745], [5.104, 7.472, 10.443], [1.015, 6.545, 9.549], [9.152, 1.529, 10.04], [1.607, 9.169, 14.051], [2.367, 0.049, 11.554], [7.872, 6.982, 7.509], [10.147, 10.115, 5.407], [5.003, 0.852, 5.171], [6.417, 9.323, 11.686], [0.283, 8.012, 9.699], [0.218, 3.897, 7.427], [6.315, 2.378, 10.936], [2.616, 1.565, 11.943], [9.927, 5.966, 5.991], [1.153, 6.205, 7.99], [2.491, 6.743, 10.206], [7.592, 0.254, 5.181], [3.841, 6.1, 12.408], [3.555, 4.084, 7.935], [7.608, 1.459, 10.505], [2.014, 3.54, 14.496], [0.719, 5.839, 14.283], [0.75, 4.255, 13.773], [6.264, 4.364, 6.176], [3.946, 6.405, 10.83], [1.92, 10.15, 10.018], [0.207, 5.264, 10.202], [4.898, 4.13, 8.848], [6.405, 3.61, 11.928], [6.743, 2.852, 5.726], [3.355, 4.049, 6.309], [10.379, 7.034, 16.593], [0.94, 9.397, 7.559], [4.732, 4.597, 5.621], [8.635, 9.6, 5.708], [7.486, 8.357, 9.615], [4.514, 9.447, 22.013], [3.185, 9.835, 17.774], [8.58, 0.321, 20.138], [8.491, 5.296, 17.373], [9.19, 3.63, 18.186], [7.282, 0.701, 23.773], [1.984, 9.445, 21.807], [0.742, 2.447, 23.396], [7.282, 7.703, 23.785], [7.448, 10.433, 14.909], [7.282, 4.196, 23.779], [4.839, 4.201, 23.822], [4.781, 0.643, 18.17], [4.839, 7.695, 23.824], [4.518, 2.449, 22.008], [8.795, 7.939, 20.218], [9.298, 2.096, 16.761], [8.425, 3.889, 20.071], [2.832, 8.093, 14.337], [4.972, 4.88, 14.415], [5.987, 2.448, 23.402], [9.761, 9.447, 22.016], [4.941, 6.809, 18.623], [5.495, 4.938, 19.068], [6.515, 3.266, 19.815], [4.84, 0.7, 23.824], [7.233, 5.956, 21.824], [5.986, 9.447, 23.405], [9.13, 9.023, 18.034], [3.438, 7.46, 20.176], [7.443, 1.445, 16.244], [0.737, 5.948, 23.398], [2.124, 2.353, 19.577], [2.786, 9.405, 19.664], [1.097, 0.378, 19.38], [3.399, 7.697, 22.293], [5.982, 5.948, 23.405], [2.816, 4.209, 20.168], [4.867, 6.998, 16.528], [8.646, 7.699, 22.306], [6.779, 10.374, 17.716], [7.232, 9.449, 21.82], [9.176, 6.877, 18.364], [4.516, 5.95, 22.005], [10.094, 4.201, 23.826], [6.962, 7.465, 18.505], [2.035, 7.701, 23.771], [5.816, 1.45, 19.664], [9.762, 5.951, 22.012], [1.874, 5.975, 19.673], [7.128, 9.373, 19.461], [3.417, 0.735, 20.213], [3.402, 4.199, 22.29], [0.644, 3.045, 18.479], [7.167, 2.908, 17.977], [1.989, 2.45, 21.807], [5.092, 9.125, 19.286], [2.036, 4.194, 23.764], [4.454, 6.819, 14.444], [3.404, 0.698, 22.29], [8.65, 4.2, 22.305], [10.095, 0.699, 23.825], [9.765, 2.451, 22.012], [0.741, 9.445, 23.397], [1.115, 8.14, 19.261], [8.652, 0.699, 22.302], [2.035, 0.696, 23.761], [10.484, 5.614, 19.147], [10.111, 9.605, 19.669], [1.986, 5.954, 21.811], [10.093, 7.696, 23.829], [7.238, 2.453, 21.818], [5.836, 8.075, 14.156], [1.226, 1.812, 16.322], [9.907, 0.056, 9.861], [6.97, 3.009, 15.119], [3.371, 2.246, 18.021], [3.001, 6.14, 18.065], [4.863, 10.357, 14.436], [9.76, 3.734, 13.861], [2.085, 8.008, 16.778], [7.158, 8.32, 16.22], [9.76, 2.686, 11.07], [8.638, 6.811, 14.596], [5.06, 3.847, 16.683], [5.211, 1.327, 16.305], [3.761, 3.611, 12.746], [7.607, 4.621, 13.737], [8.351, 8.867, 13.2]]}, "structure_after_r2SCAN": {"cell_angstrom": [10.5, 10.5, 29.0], "elements": "O O O O Si O O Si Si Si O O Si O O O O Si Si O O O O O Si Si O Si O O O O O Si Si Si O Si Si Si Si O O O O O O Si O O O O O O O O O O Si Si Si O O Si O O Si O O O Si O O O O O Hf O O Hf O O O O Hf O O O O O O O Hf O Hf O Hf O O Hf O O Hf Hf Hf Hf O Hf Hf O O Hf O O Hf O O O O O O Hf Hf O Hf O O O O O Hf Hf Hf O O Hf O Hf O O Hf O O O O Sr O O O O Sr O Sr Sr O O Sr O Nd Nd Sr", "tags": "10110100000110001001000101100101011111111000110110010101111011101001000121111222212212211111221112221112111221121212212121112112121222221221122211111111111111111", "positions_angstrom": [[1.309, 3.888, 12.132], [8.428, 9.501, 7.318], [1.211, 2.798, 9.515], [0.191, 7.953, 14.359], [6.46, 1.243, 5.841], [7.474, 6.869, 11.725], [7.334, 5.438, 5.558], [0.918, 10.482, 6.355], [5.293, 10.36, 8.086], [8.407, 6.592, 6.016], [3.147, 2.494, 5.924], [1.958, 9.98, 14.957], [6.586, 7.824, 10.889], [2.041, 4.934, 5.894], [6.105, 4.55, 7.808], [6.341, 0.931, 7.434], [5.12, 10.387, 9.655], [0.314, 2.493, 8.168], [7.405, 8.448, 8.013], [1.369, 9.302, 12.479], [0.814, 1.424, 7.078], [8.409, 8.034, 5.186], [5.873, 8.886, 7.624], [4.479, 4.995, 10.115], [0.693, 5.272, 6.762], [5.181, 10.261, 11.233], [5.384, 1.286, 11.792], [3.574, 0.929, 5.969], [9.287, 2.164, 8.561], [5.442, 2.769, 9.602], [3.861, 0.274, 7.445], [3.828, 9.677, 11.883], [2.281, 0.068, 5.457], [0.616, 9.477, 9.223], [10.134, 6.452, 14.891], [0.484, 3.643, 10.743], [5.028, 7.445, 10.54], [1.005, 6.491, 9.568], [9.141, 1.458, 10.008], [1.614, 8.757, 14.013], [2.309, -0.169, 11.599], [7.872, 6.982, 7.509], [10.147, 10.115, 5.407], [5.003, 0.852, 5.171], [6.376, 9.298, 11.737], [0.248, 7.946, 9.682], [0.218, 3.897, 7.427], [6.359, 2.33, 10.897], [2.468, 1.35, 12.007], [9.927, 5.966, 5.991], [1.153, 6.205, 7.99], [2.466, 6.69, 10.251], [7.592, 0.254, 5.181], [3.786, 5.789, 12.391], [3.555, 4.084, 7.935], [7.589, 1.348, 10.432], [2.154, 3.198, 14.43], [0.785, 5.454, 14.292], [0.833, 3.883, 13.778], [6.264, 4.364, 6.176], [3.913, 6.313, 10.873], [1.919, 10.016, 10.03], [0.226, 5.192, 10.227], [4.898, 4.13, 8.848], [6.609, 3.497, 11.924], [6.743, 2.852, 5.726], [3.355, 4.049, 6.309], [10.208, 6.502, 16.493], [0.94, 9.397, 7.559], [4.732, 4.597, 5.621], [8.635, 9.6, 5.708], [7.412, 8.423, 9.606], [4.34, 8.549, 21.925], [3.077, 8.896, 17.711], [8.412, -0.536, 20.084], [8.413, 4.571, 17.166], [9.089, 2.937, 18.129], [7.109, -0.197, 23.685], [1.811, 8.547, 21.719], [0.569, 1.549, 23.307], [7.108, 6.805, 23.696], [7.371, 9.817, 14.941], [7.108, 3.298, 23.691], [4.665, 3.303, 23.733], [4.595, -0.149, 18.132], [4.665, 6.797, 23.736], [4.344, 1.551, 21.92], [8.65, 7.042, 20.128], [9.176, 1.46, 16.65], [8.329, 3.135, 20.021], [2.846, 7.69, 14.273], [4.991, 4.38, 14.353], [5.814, 1.55, 23.314], [9.587, 8.549, 21.928], [4.813, 6.129, 18.514], [5.379, 4.254, 18.931], [6.377, 2.646, 19.736], [4.667, -0.198, 23.736], [7.06, 5.058, 21.736], [5.812, 8.549, 23.317], [8.92, 8.271, 18.02], [3.26, 6.586, 20.059], [7.304, 0.788, 16.291], [0.564, 5.05, 23.31], [1.947, 1.454, 19.486], [2.583, 8.533, 19.572], [0.941, -0.489, 19.374], [3.226, 6.8, 22.205], [5.808, 5.05, 23.317], [2.676, 3.316, 20.06], [4.69, 6.444, 16.446], [8.473, 6.801, 22.218], [6.612, 9.658, 17.737], [7.058, 8.551, 21.732], [9.081, 6.109, 18.24], [4.343, 5.052, 21.917], [9.921, 3.303, 23.738], [6.852, 6.649, 18.352], [1.862, 6.803, 23.683], [5.443, 0.99, 19.47], [9.589, 5.053, 21.924], [1.77, 5.061, 19.558], [7.024, 8.491, 19.391], [3.288, -0.163, 20.099], [3.229, 3.301, 22.202], [0.477, 2.199, 18.448], [7.086, 2.246, 17.934], [1.815, 1.552, 21.719], [5.004, 8.248, 19.261], [1.862, 3.297, 23.676], [4.433, 6.318, 14.38], [3.231, -0.2, 22.202], [8.477, 3.302, 22.216], [9.922, -0.199, 23.736], [9.591, 1.553, 21.924], [0.567, 8.547, 23.309], [0.916, 7.264, 19.138], [8.479, -0.199, 22.214], [1.862, -0.202, 23.673], [10.379, 4.749, 18.931], [9.961, 8.751, 19.651], [1.813, 5.056, 21.723], [9.92, 6.798, 23.74], [7.064, 1.556, 21.73], [5.814, 7.547, 14.09], [1.078, 1.36, 16.134], [9.914, 0.008, 9.812], [6.813, 2.315, 15.096], [3.06, 1.344, 17.845], [2.904, 5.243, 17.942], [4.742, 9.782, 14.429], [9.891, 3.267, 13.989], [2.037, 7.09, 16.658], [7.115, 7.698, 16.152], [9.745, 2.602, 11.05], [8.628, 6.287, 14.396], [4.788, 3.114, 16.642], [5.095, 0.654, 16.325], [3.757, 3.3, 12.674], [7.64, 3.978, 13.972], [8.382, 8.518, 13.175]]}, "notes_on_the_results": {"known_limit": "Where our DFT code holds a lanthanide's 4f shell in the core, it uses pslibrary's PAW files with an added f projector. That projector was set by agreement with VASP, so a repeat in VASP isn't wholly independent. "}, "run_times": ["melt and quench of 2 cells with the learned potential PET-MAD, 64 runs (161 atoms): 1,930 to 5,712 s each on 4 vCPUs (AMD EPYC, Intel Xeon).", "r²SCAN relaxation in our DFT code, 128 runs (161 atoms): 146 to 1,354 s each on 16 vCPUs (AMD EPYC, Intel Xeon).", "HSE06 single point in our DFT code, 4 runs (161 atoms): 535 to 1,103 s each on 16 vCPUs (AMD EPYC, Intel Xeon)."]}